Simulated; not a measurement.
{"formula": "In2O3", "crystal": "In2O3", "space_group": "Ia-3", "property": "how much a point defect lowers the lattice thermal conductivity", "of": {"defect": "F on O's site", "site": "48e (0.0954, 0.1402, 0.6321)", "charge": 1, "unpaired_electrons": 0, "guest's_distance_from_that_site_in_r²SCAN_Å": 0.11, "masses_amu": {"F": 19.0, "O": 16.0}, "1e20_per_cm3_as_percent_of_the_atoms": 0.13}, "series": ["Defects on O's site in In2O3, at a charge of +1, as scatterers of heat", "F on O's site in In2O3, at each charge, as a scatterer of heat", "F on O's site in different crystals, at a charge of +1, as a scatterer of heat"], "method": {"programs": "VASP 6.6.1 for the forces, phono3py 4.13 for three-phonon scattering and the Boltzmann equation, FourPhonon 1.3 for four-phonon scattering, and our own scripts for the sum over the three lowest branches, isotope scattering (by Tamura's formula), relaxations, force constants and T-matrix", "steps": ["The defect's spin and starting structure were taken from a separate search of ours in VASP, among several structures. By that search's energies in r²SCAN, set against HSE06's band edges, this is its stable charge for Fermi levels from 0 to 2.58 eV above the valence-band top, in a gap of 2.61 eV.", "It was relaxed in r²SCAN in supercells of 80 and 160 sites, and from r²SCAN's structure in HSE06 and in PBEsol in 80, each at that method's own lattice constants, in a uniform background charge. Its distances and stretching constants are given for the large supercell in r²SCAN, and for the small one in the other two.", "In each of those, force constants were calculated for the guest and its first neighbours, and for any far-moved or spin-bearing atoms and their neighbours, by moves of ±0.02 Å, with symmetry used for equivalent atoms. In r²SCAN's small supercell that was done for the nearest 16 atoms, out to about the second neighbours, and every method takes the outer ones' part from there. HSE06 and PBEsol take the change from the small supercell to the large one from r²SCAN. Further out, to about 9 Å, the change in the force constants comes from the defect's strain and the pure crystal's third-order constants.", "Each phonon's rate of scattering is the T-matrix's, which holds to all orders for one defect in an endless crystal (after Mingo and others, 2010). It's averaged over the defect's orientations, multiplied by the concentration, and added to the phonon's other rates. A rate that is given for a frequency is a weighted mean over the phonons within about 12% of it, each scaled to it as the fourth power (or within about 20% and as the square, for the pure crystal's). So near a sharp resonance it can be far from the rate at that very frequency. Mass and bonds interfere, so their separate parts don't add up to the whole. A resonance here is a frequency at which one scattering channel's phase shift rises through an odd multiple of π/2, where that channel scatters as strongly as it can. It may be sharp or very broad, and is counted only if the shift goes on by at least 0.1π before it falls back. The shifts are found with the crystal's spectrum smoothed over about 0.2% of its highest frequency, so a resonance that needs a sharper feature of that spectrum, such as a flat band's edge, isn't counted. In 200 tests on coarser grids of frequencies and wavevectors, 96% gave the same result within 3%. In the others the lowest resonance moved by up to 60%, or was found on only one grid.", "The pure crystal was relaxed in each method, at 0 K and with no thermal expansion. HSE06's was relaxed in r²SCAN with the hybrid's change in the forces and stress added, as found in a supercell of 80 atoms.", "Its harmonic force constants come from moving each atom by ±0.02 Å, in r²SCAN in a supercell of 160 atoms. HSE06's and PBEsol's are those, plus the method's own difference from r²SCAN in 80 atoms. Each supercell has one k-point, away from Γ, and a cutoff of 420 eV. The dipoles' long-range part has VASP's Born charges in PBEsol, and the electronic permittivity in r²SCAN from our DFT code. It's multiplied by 1.06 in HSE06 and 0.88 in PBEsol, as fitted to their distant force constants.", "Its third- and fourth-order constants were fitted to the forces in small, randomly shaken supercells, in r²SCAN and in PBEsol. HSE06 has no fit of its own. It takes r²SCAN's, with the third order multiplied by 1.03, the ratio of the two methods' cubic forces in one shaken supercell.", "The conductivity is the lattice's alone, with three-phonon, four-phonon and natural isotope scattering, and is a mean over directions unless one is named. Relaxation times were summed over a mesh of 343 wavevectors, except in the three lowest branches, which our own script summed over 6,000 distinct ones that crowd towards Γ. There the three- and four-phonon rates are interpolated, with the three-phonon ones near Γ calculated on meshes two and four times as fine. For longer waves than were calculated, both are taken to fall as the square of the frequency. What the full solution of the Boltzmann equation adds to the relaxation times' result was taken from a mesh of 125 wavevectors, and the tunnelling between branches was added."], "known_error": "This method missed our pass mark against measurements at 300 K. For 11 impurities that give few free carriers, r²SCAN's added thermal resistivity is typically off by a factor of 1.6, either way, where the mark was 1.5. The worst three are off by 2.5 to 3, and the conductivity itself typically by 22%. Of 21 pairs of their samples that differ clearly, 15 are in the right order. A twelfth impurity gave no result. No oxide is in that check. It's much worse for dopants that give free carriers. For five in Si, 3C-SiC and GaN, the measured added resistivity is typically four times r²SCAN's, and can be far more, probably because the carriers' own scattering is left out. So these values aren't those of a crystal with that many free carriers. The change in the force constants is cut off beyond the nearest atoms, in every method alike. Against r²SCAN's own forces for a frozen sound wave, on ten dopants, that put the bonds' part of the scattering off by about 10% in the middle of the acoustic band, and by a typical factor of 1.5 (2.7 at worst) at the lowest frequencies tested, either way. Against published calculations of 12 defects, r²SCAN's added resistivity is within 40% for nine. For three shallow dopants it's about two to four times smaller than theirs, which we haven't explained."}, "results": {"r²SCAN": {"mean_conductivity_at_300_K_without_free_carriers_W_per_m_K": {"pure": 12.9, "1e17 per cm³": 12.9, "1e18 per cm³": 12.9, "1e19 per cm³": 12.8, "1e20 per cm³": 12.5, "1e21 per cm³": 10.6}, "defects_per_cm3_that_lower_it_by": {"a tenth": 4.4e+20, "half": "over 1e21"}, "with_1e20_defects_per_cm3": {"fall_at_300_K_percent": 2.7, "added_thermal_resistivity_at_300_K_m_K_per_kW": 2.2, "conductivity_at_300_K_with_part_of_the_scattering_W_per_m_K": {"the change of mass alone": 12.9, "the change of the bonds alone": 12.5}, "other_conductivities_W_per_m_K": {"at 200 K": {"pure": 22.4, "with_defects": 21.3}, "at 400 K": {"pure": 9.29, "with_defects": 9.11}, "at 600 K": {"pure": 6.12, "with_defects": 6.05}, "with boundaries that limit free paths to 20 nm, at 300 K": {"pure": 3.85, "with_defects": 3.74}, "with boundaries that limit free paths to 100 nm, at 300 K": {"pure": 6.41, "with_defects": 6.19}, "with boundaries that limit free paths to 1000 nm, at 300 K": {"pure": 10.1, "with_defects": 9.83}}, "below_which_half_of_the_heat_is_carried_by_relaxation_times_at_300_K": {"frequency_THz": {"pure": 1.6}, "free_path_nm": {"pure": 140}}, "mean_scattering_rates_of_phonons_at_300_K_per_ns": {"0.5 THz": {"by_the_defects": 0.0037, "by_their_mass_alone": 1.1e-05, "by_their_bonds_alone": 0.0037, "in_the_pure_crystal": 4.0}, "1 THz": {"by_the_defects": 0.067, "by_their_mass_alone": 0.00016, "by_their_bonds_alone": 0.068, "in_the_pure_crystal": 14}, "1.5 THz": {"by_the_defects": 0.41, "by_their_mass_alone": 0.00078, "by_their_bonds_alone": 0.41, "in_the_pure_crystal": 30}, "2 THz": {"by_the_defects": 1.6, "by_their_mass_alone": 0.0024, "by_their_bonds_alone": 1.6, "in_the_pure_crystal": 52}, "3 THz": {"by_the_defects": 11, "by_their_mass_alone": 0.0088, "by_their_bonds_alone": 11, "in_the_pure_crystal": 110}, "4 THz": {"by_the_defects": 16, "by_their_mass_alone": 0.011, "by_their_bonds_alone": 16, "in_the_pure_crystal": 190}}}, "lowest_resonance": "none up to 4.8 THz, below which over 90% of the pure crystal's heat is carried", "the_guest's_neighbours": [{"to": "1 In", "distance_Å": 2.23, "stretching_constant_eV_per_Å2": 2.9}, {"to": "1 In", "distance_Å": 2.3, "stretching_constant_eV_per_Å2": 1.6}, {"to": "1 In", "distance_Å": 2.36, "stretching_constant_eV_per_Å2": 0.7}, {"to": "1 In", "distance_Å": 2.43, "stretching_constant_eV_per_Å2": 0.4}], "O's_neighbours_in_the_pure_crystal": [{"to": "1 In", "distance_Å": 2.14, "stretching_constant_eV_per_Å2": 6.1}, {"to": "1 In", "distance_Å": 2.19, "stretching_constant_eV_per_Å2": 4.3}, {"to": "1 In", "distance_Å": 2.21, "stretching_constant_eV_per_Å2": 3.6}, {"to": "1 In", "distance_Å": 2.23, "stretching_constant_eV_per_Å2": 3.3}], "principal_stiffnesses_against_moving_that_atom_alone_eV_per_Å2": {"F": [3.5, 4.6, 9.3], "O in the pure crystal": [8.9, 9.8, 16.5]}}, "HSE06": {"mean_conductivity_at_300_K_without_free_carriers_W_per_m_K": {"pure": 12.3, "1e17 per cm³": 12.3, "1e18 per cm³": 12.3, "1e19 per cm³": 12.3, "1e20 per cm³": 11.9, "1e21 per cm³": 10.0}, "defects_per_cm3_that_lower_it_by": {"a tenth": 4.3e+20, "half": "over 1e21"}, "with_1e20_defects_per_cm3": {"fall_at_300_K_percent": 2.8, "added_thermal_resistivity_at_300_K_m_K_per_kW": 2.4, "conductivity_at_300_K_with_part_of_the_scattering_W_per_m_K": {"the change of mass alone": 12.3, "the change of the bonds alone": 12.0}, "other_conductivities_W_per_m_K": {"at 200 K": {"pure": 21.1, "with_defects": 20.1}, "at 400 K": {"pure": 8.93, "with_defects": 8.75}, "at 600 K": {"pure": 5.99, "with_defects": 5.92}, "with boundaries that limit free paths to 20 nm, at 300 K": {"pure": 3.85, "with_defects": 3.73}, "with boundaries that limit free paths to 100 nm, at 300 K": {"pure": 6.29, "with_defects": 6.07}, "with boundaries that limit free paths to 1000 nm, at 300 K": {"pure": 9.77, "with_defects": 9.46}}, "below_which_half_of_the_heat_is_carried_by_relaxation_times_at_300_K": {"frequency_THz": {"pure": 1.6}, "free_path_nm": {"pure": 130}}, "mean_scattering_rates_of_phonons_at_300_K_per_ns": {"0.5 THz": {"by_the_defects": 0.004, "by_their_mass_alone": 9.8e-06, "by_their_bonds_alone": 0.004, "in_the_pure_crystal": 4.2}, "1 THz": {"by_the_defects": 0.072, "by_their_mass_alone": 0.00015, "by_their_bonds_alone": 0.072, "in_the_pure_crystal": 14}, "1.5 THz": {"by_the_defects": 0.43, "by_their_mass_alone": 0.00073, "by_their_bonds_alone": 0.44, "in_the_pure_crystal": 32}, "2 THz": {"by_the_defects": 1.7, "by_their_mass_alone": 0.0022, "by_their_bonds_alone": 1.7, "in_the_pure_crystal": 55}, "3 THz": {"by_the_defects": 13, "by_their_mass_alone": 0.0084, "by_their_bonds_alone": 13, "in_the_pure_crystal": 120}, "4 THz": {"by_the_defects": 19, "by_their_mass_alone": 0.01, "by_their_bonds_alone": 19, "in_the_pure_crystal": 210}}}, "lowest_resonance": "none up to 4.8 THz, below which over 90% of the pure crystal's heat is carried", "the_guest's_neighbours": [{"to": "1 In", "distance_Å": 2.22, "stretching_constant_eV_per_Å2": 2.7}, {"to": "1 In", "distance_Å": 2.29, "stretching_constant_eV_per_Å2": 1.4}, {"to": "1 In", "distance_Å": 2.37, "stretching_constant_eV_per_Å2": 0.4}, {"to": "1 In", "distance_Å": 2.43, "stretching_constant_eV_per_Å2": 0.2}], "O's_neighbours_in_the_pure_crystal": [{"to": "1 In", "distance_Å": 2.13, "stretching_constant_eV_per_Å2": 5.9}, {"to": "1 In", "distance_Å": 2.18, "stretching_constant_eV_per_Å2": 4.2}, {"to": "1 In", "distance_Å": 2.21, "stretching_constant_eV_per_Å2": 3.4}, {"to": "1 In", "distance_Å": 2.22, "stretching_constant_eV_per_Å2": 3.3}], "principal_stiffnesses_against_moving_that_atom_alone_eV_per_Å2": {"F": [3.4, 4.5, 9.1], "O in the pure crystal": [9.1, 10.1, 16.7]}}, "PBEsol": {"mean_conductivity_at_300_K_without_free_carriers_W_per_m_K": {"pure": 12.2, "1e17 per cm³": 12.2, "1e18 per cm³": 12.2, "1e19 per cm³": 12.2, "1e20 per cm³": 11.9, "1e21 per cm³": 9.98}, "defects_per_cm3_that_lower_it_by": {"a tenth": 4.3e+20, "half": "over 1e21"}, "with_1e20_defects_per_cm3": {"fall_at_300_K_percent": 2.8, "added_thermal_resistivity_at_300_K_m_K_per_kW": 2.4, "conductivity_at_300_K_with_part_of_the_scattering_W_per_m_K": {"the change of mass alone": 12.2, "the change of the bonds alone": 11.9}, "other_conductivities_W_per_m_K": {"at 200 K": {"pure": 21.1, "with_defects": 20.1}, "at 400 K": {"pure": 8.81, "with_defects": 8.63}, "at 600 K": {"pure": 5.85, "with_defects": 5.78}, "with boundaries that limit free paths to 20 nm, at 300 K": {"pure": 3.67, "with_defects": 3.55}, "with boundaries that limit free paths to 100 nm, at 300 K": {"pure": 6.1, "with_defects": 5.89}, "with boundaries that limit free paths to 1000 nm, at 300 K": {"pure": 9.62, "with_defects": 9.31}}, "below_which_half_of_the_heat_is_carried_by_relaxation_times_at_300_K": {"frequency_THz": {"pure": 1.5}, "free_path_nm": {"pure": 130}}, "mean_scattering_rates_of_phonons_at_300_K_per_ns": {"0.5 THz": {"by_the_defects": 0.0043, "by_their_mass_alone": 1.1e-05, "by_their_bonds_alone": 0.0043, "in_the_pure_crystal": 4.2}, "1 THz": {"by_the_defects": 0.078, "by_their_mass_alone": 0.00017, "by_their_bonds_alone": 0.078, "in_the_pure_crystal": 14}, "1.5 THz": {"by_the_defects": 0.47, "by_their_mass_alone": 0.00086, "by_their_bonds_alone": 0.47, "in_the_pure_crystal": 31}, "2 THz": {"by_the_defects": 1.9, "by_their_mass_alone": 0.0027, "by_their_bonds_alone": 1.9, "in_the_pure_crystal": 56}, "3 THz": {"by_the_defects": 13, "by_their_mass_alone": 0.0089, "by_their_bonds_alone": 13, "in_the_pure_crystal": 120}, "4 THz": {"by_the_defects": 17, "by_their_mass_alone": 0.011, "by_their_bonds_alone": 17, "in_the_pure_crystal": 190}}}, "lowest_resonance": "none up to 4.6 THz, below which over 90% of the pure crystal's heat is carried", "the_guest's_neighbours": [{"to": "1 In", "distance_Å": 2.23, "stretching_constant_eV_per_Å2": 2.8}, {"to": "1 In", "distance_Å": 2.3, "stretching_constant_eV_per_Å2": 1.5}, {"to": "1 In", "distance_Å": 2.36, "stretching_constant_eV_per_Å2": 0.7}, {"to": "1 In", "distance_Å": 2.43, "stretching_constant_eV_per_Å2": 0.4}], "O's_neighbours_in_the_pure_crystal": [{"to": "1 In", "distance_Å": 2.14, "stretching_constant_eV_per_Å2": 5.8}, {"to": "1 In", "distance_Å": 2.19, "stretching_constant_eV_per_Å2": 4.2}, {"to": "1 In", "distance_Å": 2.21, "stretching_constant_eV_per_Å2": 3.5}, {"to": "1 In", "distance_Å": 2.23, "stretching_constant_eV_per_Å2": 3.3}], "principal_stiffnesses_against_moving_that_atom_alone_eV_per_Å2": {"F": [3.3, 4.2, 8.7], "O in the pure crystal": [8.4, 9.3, 15.6]}}}, "agreement": "At 300 K, 1e20 of these defects per cm³ lower the mean conductivity by 2.7% in r²SCAN, 2.8% in HSE06 and 2.8% in PBEsol. So the methods agree closely on the added resistivity, whose largest value is 1.08 times the smallest. Beside that of the O that it replaces, the guest's mean stiffness is 51% lower in r²SCAN, 53% lower in HSE06 and 52% lower in PBEsol. In every method the change of the bonds alone scatters more than that of mass. None of them has a resonance in the range that was searched.", "structure": {"host": {"cell_in_Å": {"r²SCAN": {"a": 10.176}, "HSE06": {"a": 10.151}, "PBEsol": {"a": 10.17}}, "sites_in_r²SCAN": [["In", "8a", 0.0, 0.0, 0.0], ["In", "24d", 0.2838, 0.0, 0.25], ["O", "48e", 0.0954, 0.1402, 0.6321]], "starting_structure": "a measured one from the Crystallography Open Database"}, "the_guest's_place_in_r²SCAN_as_fractions_of_the_cell": [0.089, 0.147, 0.627], "nearby_atoms_in_r²SCAN_in_Å_from_the_guest_with_x_along_a_and_y_in_the_plane_of_a_and_b": [["F", 0.0, 0.0, 0.0], ["In", -0.95, 1.11, 1.68], ["In", -0.92, -1.58, -1.39], ["In", 1.74, 0.75, -1.4], ["In", 1.35, -1.56, 1.28], ["O", 0.47, -0.52, -2.67], ["O", 0.52, -0.14, 2.71], ["O", 2.75, -0.5, 0.1], ["O", -1.84, 2.13, 0.07], ["O", 0.52, -2.77, -0.32], ["O", -2.3, -0.17, -2.26], ["O", 0.53, 2.24, -2.26], ["O", -2.24, -0.52, 2.35], ["O", -2.23, -2.44, 0.11], ["O", 0.44, 2.63, 2.37], ["O", 2.77, 2.26, -0.33]]}, "notes": {"on all the methods": ["These values are for this defect alone, spread at random, with no clusters or precipitates. The higher concentrations may be far more than the crystal can dissolve.", "A charged defect comes with free carriers or with other defects that balance its charge, and their own scattering is left out, as is any heat that carriers conduct. For a shallow dopant, the free carriers can scatter more than the dopant does.", "The charge's pull on the ions is included only within the supercell. In 16 tests in r²SCAN, carrying it on to 11 Å by Coulomb's law typically raised the added resistivity by about 10% (from −4 to +21%), so it's probably a little low here, unless other charges screen that pull. The rates at the lowest frequencies typically rose by half, and at most nearly threefold, while some others fell. In 56 more tests it moved the lowest resonance by over 10% in about a tenth, and at most by a factor of two.", "Spin–orbit coupling is left out.", "In r²SCAN, the added resistivity at 1e20 per cm³ changes by 2.9% without the finest mesh of wavevectors, by relaxation times, and by 17% if the second neighbours' own force constants come from the strain alone. So the change in the bonds reaches far, and some of it probably lies beyond the atoms that were moved.", "The pure crystal's own force constants and scattering rates were calculated once beforehand, in 3,267 core-hours, which the runs below leave out.", "VASP prints its BRMIX warning once in a charged cell's first, rough run, since that starts from neutral atoms' density. That one is harmless."]}, "run_times": ["r²SCAN relaxation in VASP (80 atoms): 612 s on 16 vCPUs (Intel Xeon).", "r²SCAN force constants in VASP, 6 runs (80 atoms): 940 to 2,616 s each on 16 vCPUs (AMD EPYC, Intel Xeon).", "the change in the force constants, and the supercell's stability, 4 runs: 2 s each on 4 vCPUs (AMD EPYC, Intel Xeon).", "r²SCAN relaxation in VASP (160 atoms): 1,549 s on 32 vCPUs (AMD EPYC).", "r²SCAN force constants in VASP, 5 runs (160 atoms): 2,799 to 5,074 s each on 32 vCPUs (AMD EPYC, Intel Xeon).", "the T-matrix, and the Boltzmann equation in phono3py, 3 runs: 273 to 360 s each on 16 vCPUs (AMD EPYC).", "the scattering's phase shifts, for any resonances, 3 runs: 82 to 95 s each on 16 vCPUs (AMD EPYC, Intel Xeon).", "HSE06 relaxation in VASP (80 atoms): 502 s on 32 vCPUs (Intel Xeon).", "HSE06 force constants in VASP, 5 runs (80 atoms): 1,395 to 2,265 s each on 32 vCPUs (AMD EPYC, Intel Xeon).", "PBEsol relaxation in VASP (80 atoms): 120 s on 16 vCPUs (Intel Xeon).", "PBEsol force constants in VASP (80 atoms): 2,412 s on 16 vCPUs (AMD EPYC)."]}